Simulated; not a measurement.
{"what": "Decomposition of Al(N(CH3)2)Br2 in the gas", "formula": "AlC2H6NBr2", "about": "The first step by which one uncharged molecule falls into two, in the gas, which competes with atomic layer deposition. Routes of several steps, chains of radicals, reactions between molecules and those on surfaces weren't searched, and any of them can be far faster. The molecule is a precursor, a co-reactant or a possible by-product of a cycle that deposits a conductor, and may never have been made. Formulas show which atoms are joined, and no multiple bonds.", "method": {"program": "The DFT code, in Gaussian basis sets, with all electrons and scalar relativity (X2C), but for the values that are marked as in plane waves.", "search": "The learned potential OrbMol-v2 searched each species' shapes, conformers and spins. It also ranked the breaking of every bond outside a ring, and the usual eliminations, in which an atom or group moves through a ring of up to six to another that then leaves. It sought the saddles of up to six with low products. DFT followed the loss of each ligand from a metal, and what the potential found likeliest of the rest. Retro-ene steps, those that break two bonds of a ring, and most within one alkyl group weren't searched.", "structures": "The lowest few forms of each low spin, and the saddles, were relaxed in PBE0-D3(BJ), which also gave the harmonic vibrations. That used x2c-TZVPPall on C and H, and the energies' basis on other atoms.", "energies": "Single points on those structures, each with a search for lower electronic states, in x2c-TZVPPall (quadruple zeta from K on) with added diffuse functions, and with no counterpoise correction. Open shells are unrestricted, and so is a singlet where that lowers it. Each species has the spin that is lowest in ωB97M-V, which is the main method, and a saddle has the molecule's. ωB97M(2) is a double hybrid, which can fail badly for a partly filled d shell.", "CCSD(T)": "On restricted Hartree–Fock orbitals, in x2c-TZVPPall, plus MP2's change on going to x2c-QZVPPall with added diffuse functions. Hf to Hg instead have cc-pwCVTZ-PP and cc-pwCVQZ-PP, with core potentials. The valence is correlated, with any shells just under it. It isn't extrapolated to a complete basis.", "plane_waves": "Four functionals that are used on metals' surfaces are shown for comparison, and enter no rate. They are PAW single points on the same structures and spins, with 10 Å or more between periodic images, and cutoffs centred on 510 or 570 eV. RPBE has no dispersion, and optB88-vdW is close kin to rev-vdW-DF2, so their agreement shows little.", "thermal_terms": "An ideal gas of rigid rotors with unscaled harmonic vibrations, in one conformer. The entropy of modes under about 100 cm⁻¹ is damped by Grimme's formula. All the methods share these terms, and the spin–orbit shift.", "charges_and_bond_orders": "Intrinsic charges come from the DFT code's own form of intrinsic atomic orbitals, and bond orders are Wiberg–Mayer indices in similar orbitals.", "rates": "A channel with a saddle has transition-state theory's rate, with no tunnelling. One without is a rough ceiling, as no path was calculated: the equilibrium constant, times the rate at which its products would rejoin at every collision of hard spheres 5 Å across. That ceiling and kT/h cap every channel. A barrier to rejoining, a change of spin or the need to line up can make the real rate lower by powers of ten. Each is then slowed to 100 Pa of N2 by Lindemann and Hinshelwood's formula, with strong collisions and harmonic states. They're forward rates alone, and an error of 10 kJ/mol changes one 8-fold at 300 °C. The shared entropies' error can be tenfold too, and isn't in the spread."}, "check_against_measurements": "A check on 9 measured activation energies (of β-hydride elimination from alkyls of B, Al and Ga, and of the decay of SiH4, Si2H6 and GeH4) missed its marks, as only 5 gave a saddle in PBE0. With ωB97M-V added for such saddles, 9 of the same cases give one, and ωB97M-V is off by a mean of 10 kJ/mol (6.3%), and most on Si2H6, whose saddle lies under its products. Its changes between like molecules are 83% off, and too few are clear for a verdict. On 36 measured main-group bond enthalpies (nearly all to H, halogens or alkyls, and none of them to Ga or In), ωB97M-V is off by a mean of 10 kJ/mol (3.1%), and passes the marks that were set beforehand. Those had too few cases like this molecule's fastest channel to check it. Against 5 measured rates of silanes' and aluminium alkyls' eliminations at high pressure, the rates were off by a mean factor of 18.1 in ωB97M-V, 19.8 in PBE0-D3(BJ) and 86.0 in r²SCAN-D4. As free-energy barriers, in ωB97M-V, 8 differences between them of over 0.2 eV (0.68 on average) were 29% off, and 100% had the right sign. So ωB97M-V missed our pass mark (tenfold, with differences under 50% off and 85% right in sign). No transition metal's rate was checked, nor the slowing at low pressure.", "searched": {"starts_of_the_molecule": 28, "channels_ranked_by_the_learned_potential": 8, "saddles_sought": 2, "saddles_that_it_found": 2}, "channels": [{"reaction": "Al(N(CH3)2)Br2 → AlHBr2 + CH3NCH2", "how": "H moves from C to Al through a ring of 4 atoms, and the bond between that Al and N breaks", "products_less_the_molecule": {"enthalpy_at_298_K_kJ_per_mol": {"ωB97M-V": 184.3, "PBE0-D3(BJ)": 193.4, "r²SCAN-D4": 189.1, "ωB97M(2)": 185.3, "CCSD(T)": 184.0}, "agreement": "They agree on its sign, and span 9 kJ/mol, or 5% of ωB97M-V's.", "the_same_in_plane_waves": {"rev-vdW-DF2": 171.7, "r²SCAN+rVV10": 192.1, "optB88-vdW": 171.6, "RPBE": 141.1}, "PBE0-D3(BJ)_entropy_at_298_K_and_1_bar_J_per_mol_K": 172}, "saddle": {"notes": "It's the lowest of 16 tries with the learned potential, refined in PBE0-D3(BJ). It was followed downhill to both sides in PBE0-D3(BJ). In ωB97M-V's enthalpy it lies below the separate products.", "over_the_molecule": {"enthalpy_at_298_K_kJ_per_mol": {"ωB97M-V": 164.8, "PBE0-D3(BJ)": 158.8, "r²SCAN-D4": 149.0, "ωB97M(2)": 168.8, "CCSD(T)": 167.1}, "agreement": "They agree on its sign, and span 20 kJ/mol, or 12% of ωB97M-V's.", "the_same_in_plane_waves": {"rev-vdW-DF2": 144.3, "r²SCAN+rVV10": 147.5, "optB88-vdW": 144.6, "RPBE": 145.3}, "PBE0-D3(BJ)_entropy_at_298_K_and_1_bar_J_per_mol_K": 5}, "in_PBE0-D3(BJ)": {"imaginary_wavenumber_cm⁻¹": 561, "breaking": [{"bond": "C–H", "length_Å": 1.778, "PBE0_order": 0.27}, {"bond": "Al–N", "length_Å": 1.933, "PBE0_order": 0.46}], "forming": [{"bond": "Al–H", "length_Å": 1.689, "PBE0_order": 0.49}], "atoms_Å": "Al 0.000 0.000 0.000; Br -0.999 1.470 1.388; Br 2.245 -0.121 -0.169; C -2.141 -1.811 0.885; H -2.549 -2.818 0.774; H -1.969 -1.624 1.942; H -2.883 -1.088 0.529; N -0.877 -1.714 0.166; C -0.945 -1.656 -1.152; H -0.040 -1.840 -1.725; H -0.706 0.064 -1.533; H -1.886 -1.773 -1.693"}}, "forward_rate_at_300_°C": {"log10_per_s_in_100_Pa_of_N2": {"ωB97M-V": -1.8, "PBE0-D3(BJ)": -1.2, "r²SCAN-D4": -0.4, "ωB97M(2)": -2.1, "CCSD(T)": -2.0}, "in_ωB97M-V": {"at_high_pressure": {"log10_per_s": -1.8, "Arrhenius_energy_kJ_per_mol": 168, "log10_of_the_prefactor_per_s": 13.6}, "log10_of_the_share_of_10_Pa_of_this_reactant_that_this_step_alone_would_split_at_equilibrium": -1.8}}}, {"reaction": "Al(N(CH3)2)Br2 → AlBr2 + N(CH3)2", "how": "a ligand leaves the metal", "products_less_the_molecule": {"enthalpy_at_298_K_kJ_per_mol": {"ωB97M-V": 387.0, "PBE0-D3(BJ)": 361.0, "r²SCAN-D4": 351.7, "ωB97M(2)": 389.4, "CCSD(T)": 391.3}, "agreement": "They agree on its sign, and span 40 kJ/mol, or 10% of ωB97M-V's.", "the_same_in_plane_waves": {"rev-vdW-DF2": 353.9, "r²SCAN+rVV10": 353.8, "optB88-vdW": 354.5, "RPBE": 313.4}, "PBE0-D3(BJ)_entropy_at_298_K_and_1_bar_J_per_mol_K": 192}, "ceiling_on_the_forward_rate_at_300_°C": {"log10_per_s_in_100_Pa_of_N2": {"ωB97M-V": -15.4, "PBE0-D3(BJ)": -13.1, "r²SCAN-D4": -12.2, "ωB97M(2)": -15.7, "CCSD(T)": -15.8}, "in_ωB97M-V": {"at_high_pressure": {"log10_per_s": -15.4, "Arrhenius_energy_kJ_per_mol": 384, "log10_of_the_prefactor_per_s": 19.6}, "log10_of_the_share_of_10_Pa_of_this_reactant_that_this_step_alone_would_split_at_equilibrium": -10.6}}}, {"reaction": "Al(N(CH3)2)Br2 → Al(CH3NCH2)Br2 + H", "how": "a covalent bond breaks", "products_less_the_molecule": {"enthalpy_at_298_K_kJ_per_mol": {"ωB97M-V": 383.4, "PBE0-D3(BJ)": 369.4, "r²SCAN-D4": 363.8, "ωB97M(2)": 387.3, "CCSD(T)": 386.9}, "agreement": "They agree on its sign, and span 23 kJ/mol, or 6% of ωB97M-V's.", "the_same_in_plane_waves": {"rev-vdW-DF2": 374.2, "r²SCAN+rVV10": 363.9, "optB88-vdW": 371.5, "RPBE": 353.4}, "PBE0-D3(BJ)_entropy_at_298_K_and_1_bar_J_per_mol_K": 137}, "ceiling_on_the_forward_rate_at_300_°C": {"log10_per_s_in_100_Pa_of_N2": {"ωB97M-V": -17.1, "PBE0-D3(BJ)": -15.8, "r²SCAN-D4": -15.3, "ωB97M(2)": -17.4, "CCSD(T)": -17.4}, "in_ωB97M-V": {"at_high_pressure": {"log10_per_s": -17.1, "Arrhenius_energy_kJ_per_mol": 386, "log10_of_the_prefactor_per_s": 18.1}, "log10_of_the_share_of_10_Pa_of_this_reactant_that_this_step_alone_would_split_at_equilibrium": -11.8}}}, {"reaction": "Al(N(CH3)2)Br2 → Al(N(CH3)2)Br + Br", "how": "a ligand leaves the metal", "products_less_the_molecule": {"enthalpy_at_298_K_kJ_per_mol": {"ωB97M-V": 424.4, "PBE0-D3(BJ)": 412.3, "r²SCAN-D4": 414.7, "ωB97M(2)": 424.5, "CCSD(T)": 424.7}, "agreement": "They agree on its sign, and span 12 kJ/mol, or 3% of ωB97M-V's.", "the_same_in_plane_waves": {"rev-vdW-DF2": 402.3, "r²SCAN+rVV10": 416.5, "optB88-vdW": 401.5, "RPBE": 378.2}, "spin–orbit_shift_within_those_kJ_per_mol (only degenerate radicals' and atoms' first-order lowering)": -15.4, "PBE0-D3(BJ)_entropy_at_298_K_and_1_bar_J_per_mol_K": 141}, "ceiling_on_the_forward_rate_at_300_°C": {"log10_per_s_in_100_Pa_of_N2": {"ωB97M-V": -21.5, "PBE0-D3(BJ)": -20.4, "r²SCAN-D4": -20.6, "ωB97M(2)": -21.5, "CCSD(T)": -21.6}, "in_ωB97M-V": {"at_high_pressure": {"log10_per_s": -21.5, "Arrhenius_energy_kJ_per_mol": 424, "log10_of_the_prefactor_per_s": 17.1}, "log10_of_the_share_of_10_Pa_of_this_reactant_that_this_step_alone_would_split_at_equilibrium": -13.6}}}], "these_channels_together": {"conditions": "10 Pa of the vapour in 100 Pa of N2. In ωB97M-V at 300 °C the fastest is Al(N(CH3)2)Br2 → AlHBr2 + CH3NCH2, which has the rate of its saddle. It's for single molecules, with no oligomer counted.", "fastest_of_them_at_300_°C": "the same in every method", "log10_of_the_forward_rate_per_s": {"100 °C": {"ωB97M-V": -9.9, "PBE0-D3(BJ)": -9.1, "r²SCAN-D4": -7.8, "ωB97M(2)": -10.5, "CCSD(T)": -10.3}, "200 °C": {"ωB97M-V": -5.0, "PBE0-D3(BJ)": -4.3, "r²SCAN-D4": -3.3, "ωB97M(2)": -5.4, "CCSD(T)": -5.2}, "300 °C": {"ωB97M-V": -1.8, "PBE0-D3(BJ)": -1.2, "r²SCAN-D4": -0.4, "ωB97M(2)": -2.1, "CCSD(T)": -2.0}, "400 °C": {"ωB97M-V": 0.5, "PBE0-D3(BJ)": 1.0, "r²SCAN-D4": 1.7, "ωB97M(2)": 0.2, "CCSD(T)": 0.3}}, "spread_across_methods_in_powers_of_ten": {"100 °C": 2.7, "200 °C": 2.1, "300 °C": 1.8, "400 °C": 1.5}, "°C_at_which_the_forward_rate_reaches_0.01_per_s": {"ωB97M-V": 290, "PBE0-D3(BJ)": 270, "r²SCAN-D4": 240, "ωB97M(2)": 305, "CCSD(T)": 300}, "°C_at_which_Al(N(CH3)2)Br2 → AlHBr2 + CH3NCH2_alone_would_split_1%_of_10_Pa_of_its_reactant_at_equilibrium": {"ωB97M-V": 290, "PBE0-D3(BJ)": 315, "r²SCAN-D4": 300, "ωB97M(2)": 290, "CCSD(T)": 285}}, "species": [{"species": "Al(N(CH3)2)Br2", "spin_in_ωB97M-V": "singlet", "in_PBE0-D3(BJ)": {"ligands": [{"ligand": "Br", "count": 2, "distances_Å": {"Al–Br": [2.24]}, "summed_bond_order": 1.0, "intrinsic_charge_e": -0.3}, {"ligand": "N(CH3)2", "count": 1, "distances_Å": {"Al–N": [1.754]}, "summed_bond_order": 0.91, "intrinsic_charge_e": -0.35}], "centre's_charge_e": {"intrinsic": 0.94, "Bader": 2.35}, "dipole_moment_D": 2.14, "highest_filled_level_eV": -6.85, "orbital_gap_eV": 5.82, "zero_point_energy_kJ_per_mol": 223.7, "entropy_at_298_K_J_per_mol_K": 399, "atoms_Å": "Al 0.000 0.000 0.000; Br -0.077 0.682 2.133; Br 1.363 1.041 -1.441; C -1.900 -2.065 0.328; H -1.635 -3.129 0.369; H -1.868 -1.671 1.345; H -2.935 -1.995 -0.029; N -1.000 -1.337 -0.538; C -1.014 -1.833 -1.895; H -0.719 -2.889 -1.933; H -0.326 -1.268 -2.525; H -2.017 -1.755 -2.334"}}, {"species": "AlBr2", "spin_in_ωB97M-V": "doublet", "in_PBE0-D3(BJ)": {"ligands": [{"ligand": "Br", "count": 2, "distances_Å": {"Al–Br": [2.262]}, "summed_bond_order": 1.08, "intrinsic_charge_e": -0.28}], "centre's_charge_e": {"intrinsic": 0.57, "Bader": 1.55}, "atoms_Å": "Al 0.000 0.000 0.000; Br 1.201 1.010 1.630; Br 0.236 -2.224 -0.338"}}, {"species": "N(CH3)2", "spin_in_ωB97M-V": "doublet", "in_PBE0-D3(BJ)": {"bond_lengths_Å": {"C–H": [1.09, 1.1], "C–N": [1.43]}, "atoms_Å": "C 0.000 0.000 0.000; H 0.303 0.885 -0.580; H 0.842 -0.690 0.051; H -0.813 -0.475 -0.570; N -0.434 0.366 1.310; C -1.540 1.269 1.267; H -2.394 0.826 0.733; H -1.858 1.538 2.274; H -1.280 2.189 0.720"}}, {"species": "Al(N(CH3)2)Br", "spin_in_ωB97M-V": "doublet", "in_PBE0-D3(BJ)": {"ligands": [{"ligand": "Br", "count": 1, "distances_Å": {"Al–Br": [2.28]}, "summed_bond_order": 1.03, "intrinsic_charge_e": -0.32}, {"ligand": "N(CH3)2", "count": 1, "distances_Å": {"Al–N": [1.774]}, "summed_bond_order": 0.96, "intrinsic_charge_e": -0.35}], "centre's_charge_e": {"intrinsic": 0.66, "Bader": 1.58}, "atoms_Å": "Al 0.000 0.000 0.000; Br 0.934 -0.228 2.067; C -0.089 1.671 -2.274; H -0.646 2.616 -2.316; H -0.770 0.871 -2.573; H 0.711 1.727 -3.024; N 0.442 1.429 -0.953; C 1.350 2.467 -0.523; H 2.207 2.552 -1.205; H 1.734 2.258 0.476; H 0.852 3.445 -0.497"}}, {"species": "Br", "spin_in_ωB97M-V": "doublet"}, {"species": "Al(CH3NCH2)Br2", "spin_in_ωB97M-V": "doublet", "in_PBE0-D3(BJ)": {"ligands": [{"ligand": "Br", "count": 2, "distances_Å": {"Al–Br": [2.233]}, "summed_bond_order": 1.02, "intrinsic_charge_e": -0.29}, {"ligand": "CH3NCH2", "count": 1, "distances_Å": {"Al–N": [1.78]}, "summed_bond_order": 0.83, "intrinsic_charge_e": -0.36}], "centre's_charge_e": {"intrinsic": 0.94, "Bader": 2.33}, "atoms_Å": "Al 0.000 0.000 0.000; Br -0.166 0.791 2.082; Br 1.418 0.920 -1.466; C -1.888 -2.012 0.352; H -2.462 -2.850 -0.014; H -1.993 -1.662 1.367; N -1.003 -1.386 -0.490; C -0.937 -1.938 -1.833; H -0.632 -2.989 -1.802; H -0.216 -1.390 -2.439; H -1.914 -1.879 -2.321"}}, {"species": "H", "spin_in_ωB97M-V": "doublet"}, {"species": "AlHBr2", "spin_in_ωB97M-V": "singlet", "in_PBE0-D3(BJ)": {"ligands": [{"ligand": "Br", "count": 2, "distances_Å": {"Al–Br": [2.237]}, "summed_bond_order": 1.04, "intrinsic_charge_e": -0.29}, {"ligand": "H", "count": 1, "distances_Å": {"Al–H": [1.564]}, "summed_bond_order": 0.88, "intrinsic_charge_e": -0.22}], "centre's_charge_e": {"intrinsic": 0.81, "Bader": 2.27}, "atoms_Å": "Al 0.000 0.000 0.000; Br 0.591 -1.236 1.768; Br 0.439 2.193 0.036; H -0.703 -0.656 -1.234"}}, {"species": "CH3NCH2", "spin_in_ωB97M-V": "singlet", "in_PBE0-D3(BJ)": {"bond_lengths_Å": {"C–H": [1.09, 1.1], "C–N": [1.26, 1.44]}, "atoms_Å": "C 0.000 0.000 0.000; H 0.490 0.944 -0.275; H -1.029 0.052 0.350; N 0.572 -1.117 -0.072; C 1.933 -1.149 -0.540; H 2.561 -1.608 0.227; H 1.991 -1.792 -1.421; H 2.336 -0.158 -0.790"}}], "relaxed_again_in_plane_waves": {"method": "From the same search, relaxed in rev-vdW-DF2 with the spin held, and with vibrations by finite differences. Its entropy is harmonic, at 1 bar, with softer modes raised to 50 cm⁻¹.", "species": [{"species": "Al(N(CH3)2)Br2", "in_rev-vdW-DF2": {"spin": "singlet", "entropy_at_298_K_J_per_mol_K": 409, "wavenumbers_cm⁻¹_(imaginary_as_negative)": "62 96 96 134 201 230 243 246 290 386 494 665 988 1056 1082 1129 1152 1272 1401 1425 1430 1439 1453 1473 2883 2887 2916 2926 3016 3017"}}]}, "run_times": ["search over shapes, conformers and spins, with the learned potential OrbMol-v2, 7 runs (3 to 12 atoms): 10 to 57 s each on 4 vCPUs (AMD EPYC, Intel Xeon).", "rev-vdW-DF2 relaxations and vibrations in plane waves, in the DFT code (12 atoms): 706 s on 8 vCPUs (AMD EPYC).", "single points in four functionals in plane waves, in the DFT code, 11 runs (1 to 12 atoms): 69 to 257 s each on 8 vCPUs (AMD EPYC).", "PBE0-D3(BJ) relaxations and vibrations, in the DFT code, 2 runs (11 to 12 atoms): 96 to 201 s each on 8 vCPUs (AMD EPYC).", "single points in four functionals, with PBE0's charges and bond orders, in the DFT code, 3 runs (11 to 12 atoms): 62 to 92 s each on 8 vCPUs (AMD EPYC).", "survey of the ways to fall apart, with the learned potential OrbMol-v2 (12 atoms): 27 s on 4 vCPUs (AMD EPYC).", "CCSD(T) in a triple-zeta basis, and MP2 in a quadruple-zeta one, in the DFT code, 4 runs (11 to 12 atoms): 82 to 673 s each on 16 vCPUs (AMD EPYC).", "PBE0-D3(BJ) relaxations and vibrations, in the DFT code, 7 runs (1 to 11 atoms): 3 to 228 s each on 4 vCPUs (AMD EPYC).", "single points in four functionals, with PBE0's charges and bond orders, in the DFT code, 7 runs (1 to 11 atoms): 4 to 95 s each on 4 vCPUs (AMD EPYC).", "CCSD(T) in a triple-zeta basis, and MP2 in a quadruple-zeta one, in the DFT code, 4 runs (3 to 9 atoms): 10 to 25 s each on 8 vCPUs (AMD EPYC).", "CCSD(T) in a triple-zeta basis, and MP2 in a quadruple-zeta one, in the DFT code, 2 runs (1 atoms): 2 to 4 s each on 4 vCPUs (AMD EPYC).", "search for a saddle point, with the learned potential OrbMol-v2, 2 runs (12 atoms): 128 to 130 s each on 4 vCPUs (AMD EPYC).", "PBE0-D3(BJ) saddle search and vibrations, in the DFT code (12 atoms): 475 s on 8 vCPUs (AMD EPYC)."]}